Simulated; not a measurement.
{"formula": "MnSe", "space_group": "Fm-3m", "property": "surface energy and band edges", "of": {"face": "(1 0 0)", "termination": "MnSe, with MnSe at 2.71 Å beneath it as cut"}, "method": {"name": "r²SCAN on a slab, with HSE06 for the band edges that are marked so", "program": "dft", "known_error": "Magnets with a gap are untested, and on ten faces of other crystals ionisation energies were on average 0.8 eV too low in r²SCAN and 0.4 eV off in HSE06, and up to 1.7 and 1.1 too low."}, "notes": ["The slab was started in the crystal's magnetic order, and no other was tried at the face.", "The moments are sizes, for each element's outermost atoms, however deep those lie. Each is within a sphere whose radius is about 0.4 of its atom's shortest bond, so a change in that bond at the face changes the value by that alone.", "The cut breaks 13.6 Mn–Se (2.71 Å) bonds per nm², for the two new faces together.", "The slab's atoms weren't shaken in DFT, so any distortion that orders the orbitals at the face may have been missed. In our tests with a U on six faces whose ions have a choice of orbitals, shaking lowered two surface energies, by 12 and 23%.", "The slab is bare and stoichiometric. A learned potential (PET-OMat) chose its cut and starting positions, from which r²SCAN relaxed it, with its middle held. A reconstruction may have been missed.", "The remaining notes are on the crystal's structure and ground state.", "A real form can lie above another if it is made at high pressure or temperature. DFT can also misrank two forms, as r²SCAN puts rutile above anatase, and hcp Co above bcc.", "The competing phase MnSe in space group F-43m has its ions in tetrahedra, and isn't the usual form, which is rock salt.", "r²SCAN can choose the wrong magnetic order, or give one to a crystal that really has none."], "caution": "The crystal's structure or ground state is in some doubt; see the notes after the results.", "values": {"surface_energy_J_per_m2": 0.37, "ionisation_energy_eV": 4.8, "electron_affinity_eV": 3.29, "ionisation_energy_hse06_eV": 5.17, "electron_affinity_hse06_eV": 2.86, "gap_at_face_eV": 1.51, "tensile_surface_stress_averaged_over_directions_N_per_m": 1.6, "outer_atoms_move_out_from_slab_middle_A": {"Mn": -0.19, "Se": 0.09}, "moment_within_spheres_of_topmost_atoms_μB": {"Mn": 4.33}, "their_moment_within_spheres_in_the_crystal_μB": {"Mn": 4.37}}, "structure": {"cell": {"a": 5.423}, "sites": [["Mn", "4a", 0, 0, 0], ["Se", "4b", 0.5, 0.5, 0.5]], "relaxed_in": "r²SCAN", "starting_structure": "a measured one from the Crystallography Open Database", "slab": {"atoms": 32, "thickness_A": 21.7, "surface_cell": {"a": 3.84, "b": 7.66, "gamma": 90.0}}}, "ground_state": {"method": "r²SCAN", "program": "dft", "energy_above_hull_meV_per_atom": 40, "magnetic_order": "antiferromagnetic"}, "notes_on_the_results": {"notes": ["The remaining notes are on the crystal's structure and ground state.", "The crystal lies 40 meV per atom above another structure of this formula, a measured one (COD 1010117) in space group F-43m.", "Without a U, the gap in r²SCAN of a compound with moments on an open d shell can be several times too narrow."]}, "run_times": {"this_property": ["The learned potential PET-OMat, first guess at the structure, which DFT may not use (4 atoms): 6 s on 4 vCPUs (Intel Xeon).", "The learned potential PET-OMat, screening and relaxations of candidate slabs, 3 runs (at most 96 atoms): from 28 s (1 face) to 48 s (7 faces) on 16 vCPUs, summing to 1.9 min.", "r²SCAN relaxation in a fixed cell (24 atoms, 15 k-points, spin-polarised, cell with vacuum, 6 steps): 43 s on 4 vCPUs (Intel Xeon 6975P-C).", "r²SCAN single point, 2 runs (spin-polarised): 6 s (4 atoms, 162 k-points) and 52 s (24 atoms, 18 k-points, cell with vacuum) on 4 vCPUs (Intel Xeon).", "r²SCAN relaxation in a fixed cell, 7 runs (spin-polarised, cell with vacuum): from 30 s (32 atoms, 15 k-points, 5 steps) to 2.9 min (56 atoms, 12 k-points, 5 steps) on 16 vCPUs (AMD EPYC), summing to 11 min.", "r²SCAN single point, 13 runs (spin-polarised): from 16 s (36 atoms, 4 k-points, cell with vacuum) to 3.6 min (28 atoms, 135 k-points, cell with vacuum) on 16 vCPUs (AMD EPYC), summing to 13 min.", "r²SCAN single point, 5 runs (spin-polarised): from 8 s (4 atoms, 160 k-points) to 32 s (24 atoms, 8 k-points, cell with vacuum) on 4 vCPUs (AMD EPYC), summing to 89 s.", "r²SCAN single point with band energies, 4 runs (spin-polarised, cell with vacuum): from 49 s (32 atoms, 18 k-points, bands at 26 k-points) to 3.9 min (56 atoms, 12 k-points, bands at 20 k-points) on 16 vCPUs (AMD EPYC), summing to 11 min.", "r²SCAN single point with band energies (4 atoms, 108 k-points, bands at 1 k-point, spin-polarised): 5 s on 4 vCPUs (AMD EPYC).", "HSE06 single point with band energies (4 atoms, 108 k-points, bands at 3 k-points, spin-polarised): 10 s on 16 vCPUs (AMD EPYC).", "HSE06 single point, 4 runs (spin-polarised, cell with vacuum): from 1.7 min (24 atoms, 8 k-points) to 6.1 min (40 atoms, 10 k-points) on 16 vCPUs (AMD EPYC), summing to 12 min.", "Together these used 13 vCPU-hours.", "These runs were for 5 cuts of its faces together."]}}